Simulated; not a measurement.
{"formula": "ScPtGaSi", "space_group": "Cmc2_1", "property": "relaxed structure and formation energy", "method": {"name": "r²SCAN", "program": "dft", "known_error": "On alloys and other crystals with few anions or none in our tests, it missed measured formation enthalpies by 0.05 eV per atom and volumes by 1.5% on average. Its competing phases and elements may have used any of our builds. Put on one zero, their energies agreed within 0.13 meV per atom in nine of ten, but about one magnetic run in fifty ended in another state."}, "notes": ["A learned potential took the relaxation's first steps, and DFT finished it. No distortion of lower symmetry was looked for, except any that an order of spins or orbitals brings, so the crystal may be unstable against one.", "The values with spin–orbit coupling rest on a further run, with no atom moved. All the others leave it out.", "The hull is built from a list of measured and predicted phases of these elements, in the same method. Most of those were relaxed by a learned potential and then loosely by DFT, which in a few left the potential's cell as it was.", "In our tests the cohesive energies of 22 transition metals missed by 0.4 eV per atom on average, and a compound carries its elements' errors in proportion.", "The states at the Fermi level are averaged over about 0.1 eV.", "The formation energy is relative to hcp Sc (ferromagnetic in r²SCAN, unlike the real metal; the moments lower that metal by about 40 meV per Sc atom), fcc Pt, α-Ga and diamond Si.", "Our list of phases has no other structure of this formula, so none was compared."], "structure": {"cell": {"a": 4.175, "b": 9.716, "c": 6.371}, "sites": [["Sc", "4a", 0, 0.0809, 0], ["Pt", "4a", 0, 0.2063, 0.4908], ["Ga", "4a", 0, 0.3872, 0.1982], ["Si", "4a", 0, 0.3634, 0.7956]], "relaxed_in": "r²SCAN", "before_relaxation": {"source": "a calculated one from the Open Quantum Materials Database", "space_group": "Cmc2_1", "cell": {"a": 4.2, "b": 9.791, "c": 6.409}, "sites": [["Sc", "4a", 0, 0.0814, 0], ["Pt", "4a", 0, 0.2048, 0.4884], ["Ga", "4a", 0, 0.3881, 0.1978], ["Si", "4a", 0, 0.3627, 0.793]]}}, "values": {"formation_energy_eV_per_atom": -0.916, "energy_above_hull_meV_per_atom": 56, "cohesive_energy_eV_per_atom": 5.22, "band_gap_eV": 0.0, "states_at_fermi_level_per_eV_per_atom": 0.26, "unenhanced_sommerfeld_coefficient_mJ_per_K2_per_mol_of_atoms": 0.62, "density_g_per_cm3": 8.68, "volume_Å3_per_atom": 16.15, "magnetic_order": "none", "formation_energy_with_spin_orbit_eV_per_atom": -0.91, "band_gap_with_spin_orbit_eV": 0.0, "states_at_fermi_level_with_spin_orbit_per_eV_per_atom": 0.26, "dimensions_of_bonding": 3, "is_polar": true, "nearest_neighbours_Å": {"Pt–Si": 2.47, "Ga–Si": 2.5, "Sc–Pt": 2.79}, "neighbours": {"Sc": "5 Pt (3 at 2.79 to 2.94 and 2 at 3.36 to 3.47 Å), 5 Ga (2 at 2.86, 2 at 3.08 and 1 at 3.23 Å), 5 Si (2 at 2.86, 1 at 3.04 and 2 at 3.24 Å) and 2 Sc at 3.55 Å", "Pt": "3 Si (1 at 2.47 and 2 at 2.52 Å), 3 Ga (1 at 2.56 and 2 at 2.63 Å) and 4 Sc (1 at 2.79, 2 at 2.94 and 1 at 3.36 Å)", "Ga": "2 Si at 2.50 and 2.58 Å, 3 Pt (1 at 2.56 and 2 at 2.63 Å) and 5 Sc (2 at 2.86, 2 at 3.08 and 1 at 3.23 Å)", "Si": "3 Pt (1 at 2.47 and 2 at 2.52 Å), 2 Ga at 2.50 and 2.58 Å and 5 Sc (2 at 2.86, 1 at 3.04 and 2 at 3.24 Å)"}, "shortest_distances_of_other_pairs_Å": {"Ga–Ga": 3.87, "Pt–Pt": 3.9}, "lowest_mixture_of_other_formulas": [{"formula": "Sc5Pt4Si6", "space_group": "Immm", "share_of_atoms": 0.536, "formation_energy_eV_per_atom": -1.156, "structure_is_by_analogy": true}, {"formula": "ScPt2Ga7", "space_group": "I4/mmm", "share_of_atoms": 0.357, "formation_energy_eV_per_atom": -0.607, "structure_is_by_analogy": true}, {"formula": "ScPtSi", "space_group": "Pnma", "share_of_atoms": 0.107, "formation_energy_eV_per_atom": -1.272, "structure_is_from": "the Materials Project"}], "energy_above_that_mixture_meV_per_atom": 56}, "notes_on_the_results": {"notes": ["No lower state came from starting with parallel spins.", "Its electrons could fill whole bands, but these overlap the next by at least 1.32 eV."]}, "run_times": {"relaxation_and_ground_state": ["The learned potential PET-MAD, first guess at the structure, which DFT may not use (8 atoms): 8 s on 4 vCPUs (AMD EPYC).", "r²SCAN single point, 5 runs (8 atoms): from 12 s (240 k-points, light settings) to 34 s (750 k-points) on 4 vCPUs (Intel Xeon), summing to 1.9 min.", "r²SCAN relaxation, 2 runs (8 atoms): 6 s (288 k-points, 6 steps) and 12 s (750 k-points, 4 steps) on 16 vCPUs (AMD EPYC).", "r²SCAN single point with band energies (8 atoms, 320 k-points, bands at 330 k-points): 10 s on 16 vCPUs (AMD EPYC).", "r²SCAN single point with density of states (8 atoms, 162 k-points, 1,296-point k-mesh for the density of states): 36 s on 4 vCPUs (Intel Xeon).", "r²SCAN+SOC single point with density of states (8 atoms, 162 k-points, 1,296-point k-mesh for the density of states): 17 s on 16 vCPUs (AMD EPYC).", "Together these used 23 vCPU-minutes."]}}